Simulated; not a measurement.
{"formula": "Mg5MnAu6", "space_group": "Immm", "property": "relaxed structure and formation energy", "method": {"name": "r²SCAN", "program": "dft", "known_error": "On magnetic metals in our tests, it missed measured formation enthalpies by 0.08 eV per atom and volumes by 2% on average. Its competing phases and elements may have used any of our builds. Put on one zero, their energies agreed within 0.13 meV per atom in nine of ten, but about one magnetic run in fifty ended in another state."}, "notes": ["A learned potential took the relaxation's first steps, and DFT finished it. No distortion of lower symmetry was looked for, except any that an order of spins or orbitals brings, so the crystal may be unstable against one.", "The values with spin–orbit coupling rest on a further run, with no atom moved and the spins started along c. All the others leave it out.", "The hull is built from a list of measured and predicted phases of these elements, in the same method. Most of those were relaxed by a learned potential and then loosely by DFT, which in a few left the potential's cell as it was.", "In our tests the cohesive energies of 22 transition metals missed by 0.4 eV per atom on average, and a compound carries its elements' errors in proportion.", "The states at the Fermi level are averaged over about 0.1 eV.", "A label such as Mg1 counts that element's sites, in the structure's order.", "The formation energy is relative to hcp Mg, antiferromagnetic δ-Mn (lower in r²SCAN than its usual form) and fcc Au.", "Our list of phases has no other structure of this formula, so none was compared.", "r²SCAN can give a metal moments that are too large, or that the real one lacks, and can choose the wrong order."], "values": {"formation_energy_eV_per_atom": -0.558, "energy_above_hull_meV_per_atom": 8, "cohesive_energy_eV_per_atom": 3.25, "band_gap_eV": 0.0, "states_at_fermi_level_per_eV_per_atom": 0.29, "unenhanced_sommerfeld_coefficient_mJ_per_K2_per_mol_of_atoms": 0.68, "density_g_per_cm3": 10.85, "volume_Å3_per_atom": 17.33, "magnetic_order": "antiferromagnetic", "kind_of_order_is_decided_in_this_method": true, "net_moment_μB_per_formula_unit": 0.0, "formation_energy_with_spin_orbit_eV_per_atom": -0.567, "band_gap_with_spin_orbit_eV": 0.0, "states_at_fermi_level_with_spin_orbit_per_eV_per_atom": 0.29, "dimensions_of_bonding": 3, "is_polar": false, "nearest_neighbours_Å": {"Mn–Au": 2.79, "Mg–Au": 2.81}, "neighbours": {"Mg1": "8 Au (4 at 2.81 and 4 at 2.85 Å), 2 Mn at 3.25 Å and 4 Mg at 3.26 Å", "Mg2": "8 Au (4 at 2.81, 2 at 2.82 and 2 at 2.84 Å), 4 Mg (2 at 3.25 and 2 at 3.26 Å) and 2 Mn at 3.28 Å", "Mg3": "8 Au (4 at 2.83 and 4 at 2.84 Å) and 6 Mg (2 at 3.25 and 4 at 3.26 Å)", "Mn": "8 Au (4 at 2.79 and 4 at 2.80 Å) and 6 Mg (2 at 3.25 and 4 at 3.28 Å)", "Au1": "2 Mn at 2.80 Å, 6 Mg (2 at 2.82, 2 at 2.84 and 2 at 2.85 Å) and 6 Au (1 at 3.17, 4 at 3.24 and 1 at 3.33 Å)", "Au2": "1 Mn at 2.79 Å, 7 Mg (3 at 2.81, 2 at 2.83 and 2 at 2.84 Å) and 6 Au at 3.21 to 3.31 Å"}, "lowest_mixture_of_other_formulas": [{"formula": "MgAu", "space_group": "Pm-3m", "share_of_atoms": 0.833, "formation_energy_eV_per_atom": -0.61, "structure_is_from": "the Materials Project"}, {"formula": "MnAu", "space_group": "P4/mmm", "share_of_atoms": 0.167, "formation_energy_eV_per_atom": -0.345, "structure_is_from": "the Materials Project"}], "energy_above_that_mixture_meV_per_atom": 8}, "structure": {"cell": {"a": 4.62, "b": 6.499, "c": 13.85}, "sites": [["Mg", "2a", 0, 0, 0], ["Mg", "4i", 0, 0, 0.3319], ["Mg", "4j", 0.5, 0, 0.1663], ["Mn", "2d", 0.5, 0, 0.5], ["Au", "4h", 0, 0.2439, 0.5], ["Au", "8l", 0, 0.2528, 0.1645]], "relaxed_in": "r²SCAN", "before_relaxation": {"source": "a calculated one from the Alexandria database", "space_group": "C2/m", "cell": {"a": 14.483, "b": 6.694, "c": 4.609, "beta": 107.46}, "sites": [["Mg", "2a", 0, 0, 0], ["Mg", "4i", 0.1664, 0, 0.6658], ["Mg", "4i", 0.3325, 0, 0.3323], ["Mn", "2b", 0, 0.5, 0], ["Au", "4h", 0, 0.2567, 0.5], ["Au", "8j", 0.1645, 0.2522, 0.164]]}}, "notes_on_the_results": {"notes": ["The crystal's relaxation began in space group C2/m with 12 atoms in the primitive cell, and ended within 0.03 Å of the higher symmetry of space group Immm."]}, "run_times": {"relaxation_and_ground_state": ["The learned potential PET-OMat, first guess at the structure, which DFT may not use (12 atoms): 8 s on 4 vCPUs (Intel Xeon).", "r²SCAN single point (12 atoms, 48 k-points, spin-polarised): 15 s on 4 vCPUs (AMD EPYC).", "r²SCAN single point, 8 runs (spin-polarised): from 12 s (12 atoms, 240 k-points, light settings) to 51 s (24 atoms, 240 k-points) on 16 vCPUs (AMD EPYC), summing to 3.4 min.", "r²SCAN relaxation, 4 runs (spin-polarised): from 19 s (12 atoms, 192 k-points, 7 steps) to 2.2 min (24 atoms, 240 k-points, 5 steps) on 16 vCPUs (AMD EPYC), summing to 4.0 min.", "r²SCAN relaxation, 2 runs (24 atoms, spin-polarised): 4.3 min (108 k-points, 4 steps) and 12 min (240 k-points, 5 steps) on 32 vCPUs (AMD EPYC).", "r²SCAN single point, 2 runs (24 atoms, 240 k-points, spin-polarised): 3.3 to 3.8 min each on 32 vCPUs (AMD EPYC).", "r²SCAN single point with band energies (24 atoms, 240 k-points, bands at 154 k-points, spin-polarised): 2.2 min on 16 vCPUs (AMD EPYC).", "r²SCAN single point with density of states (24 atoms, 50 k-points, 400-point k-mesh for the density of states, spin-polarised): 43 s on 16 vCPUs (AMD EPYC).", "r²SCAN+SOC single point with density of states (24 atoms, 50 k-points, 400-point k-mesh for the density of states): 2.6 min on 16 vCPUs (AMD EPYC).", "Together these used 16 vCPU-hours."]}}